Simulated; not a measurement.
{"formula": "Y3Fe7B2", "space_group": "R-3m", "property": "Bader charges", "method": {"name": "r²SCAN, with Bader's analysis of the density", "program": "our DFT code", "known_error": "In our tests on over 100 crystals, our DFT code's and VASP's mean charges of an element differed by 0.01 e in the median, and by about 0.3 e at most, in perchlorates, where our DFT code's match a calculation with all the electrons."}, "notes": ["Sites are numbered by element in the order of the structure's list, and are given only where an element's atoms differ by 0.05 e or more.", "A Bader charge is not an oxidation state: in a salt it's usually smaller, and in an alloy it also counts how the atoms share the space.", "Our own script averages the atoms' charges, and gives any maximum of the density on a bond between two like atoms of a non-metal or metalloid to those atoms.", "Electrons between the atoms, as in an electride, count as an atom's unless the density has a maximum there.", "The remaining notes are on the crystal's structure and ground state.", "r²SCAN puts the magnetic metals Cr, Fe and Co too low in energy beside many of their compounds, so one that has been made can seem unstable, most of all where that element is among its competing phases.", "r²SCAN can give a metal moments that are too large, or that the real one lacks, and can choose the wrong order."], "caution": "The crystal's structure or ground state is in some doubt; see the notes after the results.", "values": {"mean_charges_e": {"Y": 1.47, "Fe": -0.35, "B": -0.97}, "charges_of_unlike_sites_e": {"Y1": 1.57, "Y2": 1.42, "Fe1": -0.65, "Fe2": -0.3}, "mean_basin_volumes_Å3": {"Y": 14.8, "Fe": 15.0, "B": 10.5}}, "structure": {"cell": {"a": 5.199, "c": 21.851}, "sites": [["Y", "3a", 0, 0, 0], ["Y", "6c", 0, 0, 0.1429], ["Fe", "3b", 0, 0, 0.5], ["Fe", "18h", 0.1643, 0.8357, 0.4019], ["B", "6c", 0, 0, 0.3317]], "relaxed_in": "r²SCAN", "starting_structure": "a calculated one from the Alexandria database"}, "ground_state": {"method": "r²SCAN", "program": "our DFT code", "energy_above_hull_meV_per_atom": 52, "magnetic_order": "antiferromagnetic", "kind_of_order_is_decided_in_this_method": false}, "notes_on_the_results": {"notes": ["The remaining notes are on the crystal's structure and ground state.", "The magnetic order is undecided, since the lowest states are too close to rank with confidence."]}, "run_times": {"this_property": ["Our DFT code, r²SCAN single point with Bader charges (24 atoms, 392 k-points, spin-polarised): 67 s on 16 vCPUs (AMD EPYC)."]}}